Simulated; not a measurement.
{"conductor": "Mo (bcc)", "boundary": "Σ5 (11 7 0)/(13 1 0)[001] asymmetric tilt boundary", "disorientation_deg": 36.9, "series": ["The resistance of grain boundaries in Mo (bcc): the misorientation of the (310) twin, on other planes through [001]", "The resistance of the Σ5 (11 7 0)/(13 1 0)[001] asymmetric tilt boundary in cubic conductors"], "method": "Landauer transmission at zero bias between two semi-infinite perfect crystals, from plane-wave PAW DFT in our DFT code, in r²SCAN, PBEsol and LAK (the meta-GGA of Lebeda, Aschebrock and Kümmel), all on one structure. The junction's potential comes from a slab of 219 atoms, with about 15 Å or more of each crystal, k-points that span 38 Å or more, a Gaussian smearing of 0.1 eV and no search for lower electronic states. Each crystal's potential comes from a bulk run of its own. The plane waves fade out smoothly around 450 eV in r²SCAN, 300 eV in PBEsol and 570 eV in LAK. The conductance per area, G, is averaged over the electrons' energies at 300 K, with the atoms at rest, and is summed over 966 inequivalent k-points in r²SCAN, which the program refined. With G₁ and G₂ the perfect crystals' ballistic conductances, the specific resistance is 1/G − (1/G₁ + 1/G₂)/2, a formula that takes the arriving electrons' directions to be randomised. 1 fΩ m² is 10⁻¹⁵ Ω m². In r²SCAN, PBEsol and LAK we left out the program's second self-consistent run, at 300 K and on refined k-points.", "structure_found_by": "The clean boundary is flat, ordered and at 0 K. 1,261 trials on interatomic potentials, ranked by the learned potential PET-MAD, proposed its forms. r²SCAN relaxed the best in a periodic bicrystal, whose boundaries are about 17 Å apart, and this is the lowest that ended soundly, or the simplest that ties with it. It was then set between two perfect crystals at r²SCAN's lattice, which were held at the offset of that bicrystal's grains, and r²SCAN relaxed the 23 Å between them again, in a slab with about 7 Å or more of each.", "tests": "On 15 ordered grain boundaries in 11 conductors, 25 Å of each crystal in the slab changed the resistance by at most 0.5%. Relaxing a region about 10 Å thicker around each of those boundaries changed its resistance by at most 2%. As a second code, SIESTA with TBtrans repeated 200 of our smaller ordered boundaries in PBEsol, on the same structures and by the same formula. Of those, 95 had a guest, and 183 were drawn at random. It gave no result on 2 more. Our DFT code's whole resistance differed from SIESTA's by a median 1.3%, and by at most 20%.", "lab_check": "This method missed its lab check. As a share of what measured polycrystals show for each boundary crossed, which is itself uncertain by up to twofold, the median resistance of clean coincidence boundaries was about 90% in Al, 20% in Cu and 20% in Ni. Against less certain measurements it was about 50% in Au and 80% in Mo. Aluminium's coherent twin resisted 9 times as much as in its one measurement, in each of two programs. Earlier studies by this method missed too, as real boundaries in bulk metals resisted more than the calculated ones.", "doubts": ["Some of these results are doubtful; see the notes after them."], "results": {"r²SCAN": {"specific_resistance_fOhm_m2": 0.882, "conductance_per_fOhm_m2": 0.5865, "perfect_crystal's_ballistic_conductance_per_fOhm_m2": {"lower grain": 1.19, "upper grain": 1.24}, "percent_of_channels_reflected": {"lower grain": 50.9, "upper grain": 52.6}, "percent_that_must_reflect_for_want_of_a_channel_at_the_same_wavevector_of_this_cell": {"lower grain": 4.0, "upper grain": 7.0}, "program's_estimate_of_the_k_sum's_error_in_the_conductance_percent": 0.9}, "PBEsol": {"specific_resistance_fOhm_m2": 0.843, "conductance_per_fOhm_m2": 0.6095, "perfect_crystal's_ballistic_conductance_per_fOhm_m2": {"lower grain": 1.23, "upper grain": 1.27}, "percent_of_channels_reflected": {"lower grain": 50.6, "upper grain": 52.2}, "percent_that_must_reflect_for_want_of_a_channel_at_the_same_wavevector_of_this_cell": {"lower grain": 4.0, "upper grain": 7.0}, "program's_estimate_of_the_k_sum's_error_in_the_conductance_percent": 0.8}, "LAK": {"specific_resistance_fOhm_m2": 0.928, "conductance_per_fOhm_m2": 0.5617, "perfect_crystal's_ballistic_conductance_per_fOhm_m2": {"lower grain": 1.15, "upper grain": 1.2}, "percent_of_channels_reflected": {"lower grain": 51.2, "upper grain": 53.1}, "percent_that_must_reflect_for_want_of_a_channel_at_the_same_wavevector_of_this_cell": {"lower grain": 4.0, "upper grain": 7.0}, "program's_estimate_of_the_k_sum's_error_in_the_conductance_percent": 0.9}}, "range_across_methods_as_percent_of_their_mean": 9.6, "resistivity_that_one_such_boundary_across_a_line_every_10_nm_would_add_uOhm_cm": {"r²SCAN": 8.82, "PBEsol": 8.43, "LAK": 9.28}, "copper_calculated_likewise": {"boundary": "Σ5 (210)[001] symmetric tilt boundary", "specific_resistance_fOhm_m2": {"r²SCAN": 0.142, "PBEsol": 0.14, "LAK": 0.146}, "this_boundary's_over_that": {"r²SCAN": 6.2, "PBEsol": 6.0, "LAK": 6.4}}, "the_boundary": {"about": "In r²SCAN, for the clean boundary in the periodic bicrystal. A bond joins atoms within 3.8 Å. An atom is disturbed if its neighbours lie, as a root mean square, over a tenth of the shortest bond from their places in either grain.", "lattice_constants_A": [3.151, 3.151, 3.151], "energy_J_m2": 2.088, "excess_volume_A3_per_A2": 0.25, "repeat's_area_A2": 64.7, "the_boundary's_plane_is": "no mirror or glide plane", "disturbed_atoms_per_nm2": 32.4, "net_bonds_missing_per_nm2": 12.4, "shortest_distances_A": {"bicrystal": {"Mo–Mo": 2.46}, "bulk": {"Mo–Mo": 2.73}}}, "its_electrons": {"method": "r²SCAN", "percent_reflected_at_0.15_eV_below_the_Fermi_level_at_it_and_0.15_eV_above": [51, 52, 52], "least_and_most_Bader_charge_e": {"between_the_crystals": {"Mo": [-0.11, 0.06]}, "in_the_lower_crystal": {"Mo": 0.01}}}, "structure": {"repeat_in_the_plane_A": [[3.1508, 0.0, 0.0], [1.5754, 20.5405, 0.0]], "lower_crystal": {"fills_the_heights_below_A": 4.859, "vectors_A": [[3.1508, 0.0, 0.0], [-1.5754, 20.5405, 0.0], [1.5754, -9.1828, 0.2417]], "atoms_A": [["Mo", 3.151, 20.541, 7.88]]}, "atoms_between_A": [["Mo", 3.148, 7.49, 4.979], ["Mo", 3.151, 18.853, 5.219], ["Mo", 1.574, 9.666, 5.464], ["Mo", 3.149, 0.484, 5.71], ["Mo", 3.149, 11.84, 5.947], ["Mo", 1.572, 2.66, 6.188], ["Mo", 1.575, 14.017, 6.431], ["Mo", 3.145, 4.833, 6.677], ["Mo", 3.153, 16.198, 6.913], ["Mo", 1.569, 7.007, 7.154], ["Mo", 1.578, 18.368, 7.396], ["Mo", 3.147, 9.18, 7.639], ["Mo", 1.571, 0.005, 7.881], ["Mo", 1.571, 11.357, 8.122], ["Mo", 3.144, 2.175, 8.368], ["Mo", 3.156, 13.537, 8.602], ["Mo", 1.567, 4.348, 8.848], ["Mo", 1.583, 15.717, 9.085], ["Mo", 3.139, 6.521, 9.332], ["Mo", 3.158, 17.896, 9.573], ["Mo", 1.559, 8.699, 9.815], ["Mo", 1.58, 20.06, 10.058], ["Mo", 3.143, 10.878, 10.294], ["Mo", 1.568, 1.689, 10.543], ["Mo", 1.585, 13.054, 10.771], ["Mo", 3.13, 3.866, 11.032], ["Mo", 3.171, 15.245, 11.249], ["Mo", 1.545, 6.039, 11.51], ["Mo", 1.596, 17.418, 11.753], ["Mo", 3.129, 8.203, 11.98], ["Mo", 3.151, 19.58, 12.246], ["Mo", 1.568, 10.386, 12.461], ["Mo", 3.137, 1.196, 12.729], ["Mo", 3.137, 12.57, 12.935], ["Mo", 1.546, 3.365, 13.192], ["Mo", 1.641, 14.783, 13.379], ["Mo", 3.113, 5.555, 13.683], ["Mo", 3.197, 16.962, 13.952], ["Mo", 1.515, 7.718, 14.176], ["Mo", 1.587, 19.061, 14.438], ["Mo", 3.163, 9.85, 14.59], ["Mo", 1.557, 0.725, 14.905], ["Mo", 1.414, 12.062, 15.12], ["Mo", 3.092, 2.872, 15.382], ["Mo", 3.329, 14.419, 15.443], ["Mo", 1.594, 5.032, 15.788], ["Mo", 1.73, 16.413, 16.318], ["Mo", 2.741, 7.269, 16.457], ["Mo", 3.148, 18.583, 16.608], ["Mo", 2.225, 10.329, 16.946], ["Mo", 0.045, 0.192, 17.017], ["Mo", 2.13, 13.378, 17.315], ["Mo", 1.164, 2.458, 17.666], ["Mo", 0.7, 5.564, 18.114], ["Mo", 0.765, 8.659, 18.331], ["Mo", 3.793, 11.759, 18.624], ["Mo", 3.745, 15.041, 18.669], ["Mo", 4.121, 18.092, 18.908], ["Mo", 2.258, 0.741, 19.304], ["Mo", 2.375, 3.851, 19.505], ["Mo", 2.329, 6.993, 19.754], ["Mo", 2.282, 10.117, 20.052], ["Mo", 2.254, 13.301, 20.272], ["Mo", 2.308, 16.428, 20.374], ["Mo", 2.322, 19.548, 20.635], ["Mo", 0.764, 2.171, 20.932], ["Mo", 0.757, 5.296, 21.203], ["Mo", 0.733, 8.438, 21.455], ["Mo", 3.86, 11.597, 21.697], ["Mo", 3.847, 14.752, 21.867], ["Mo", 3.899, 17.876, 22.092], ["Mo", 2.329, 0.461, 22.38], ["Mo", 2.331, 3.606, 22.635], ["Mo", 2.322, 6.746, 22.888], ["Mo", 2.295, 9.894, 23.15], ["Mo", 2.289, 13.051, 23.371], ["Mo", 2.307, 16.192, 23.559], ["Mo", 2.318, 19.318, 23.798], ["Mo", 0.746, 1.909, 24.063], ["Mo", 0.738, 5.049, 24.327], ["Mo", 0.729, 8.198, 24.579], ["Mo", 3.876, 11.351, 24.817], ["Mo", 3.874, 14.497, 25.03], ["Mo", 3.888, 17.627, 25.261], ["Mo", 2.312, 0.218, 25.521], ["Mo", 2.315, 3.359, 25.775], ["Mo", 2.312, 6.505, 26.026], ["Mo", 2.308, 9.653, 26.273], ["Mo", 2.304, 12.801, 26.505], ["Mo", 2.305, 15.937, 26.731], ["Mo", 2.312, 19.071, 26.966], ["Mo", 0.737, 1.667, 27.216], ["Mo", 0.736, 4.807, 27.459], ["Mo", 0.733, 7.955, 27.701], ["Mo", 3.882, 11.102, 27.942]], "upper_crystal": {"fills_the_heights_above_A": 28.063, "vectors_A": [[-3.1508, 0.0, 0.0], [-1.5754, -20.5405, 0.0], [0.0, 3.1415, 0.2417]], "atoms_A": [["Mo", 0.734, 14.484, 25.042]]}}, "notes_on_the_results": {"doubts": ["In the transmission's longer slab r²SCAN leaves a force of 0.15 eV/Å on a relaxed atom."]}, "run_times": ["r²SCAN relaxation between two leads, in our DFT code (153 atoms): 34 s on one H100.", "r²SCAN transmission in our DFT code (219 atoms): 717 s on one H100.", "PBEsol transmission in our DFT code (219 atoms): 897 s on one H100.", "LAK transmission in our DFT code (219 atoms): 838 s on one H100."]}